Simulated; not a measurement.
{"formula": "C20H24CdCl2N8", "space_group": "P-1", "property": "relaxed structure and formation energy", "method": {"name": "r²SCAN+rVV10", "program": "dft", "known_error": "On molecular and organic crystals with hydrogen in our tests, none with a Hubbard U, it put 14 formation energies 0.1 eV per atom below their measured enthalpies, and made volumes 5% too small, on average. Its competing phases and elements may have used any of our builds. Put on one zero, their energies agreed within 0.13 meV per atom in nine of ten, but about one magnetic run in fifty ended in another state."}, "notes": ["The hull is built from a list of measured and predicted phases of these elements, in the same method. Most of those were relaxed by a learned potential and then loosely by DFT, which in a few left the potential's cell as it was.", "The formation energy leaves out zero-point energy, which matters with so much hydrogen, and in our tests those of compounds rich in N–H bonds lay 0.06 to 0.19 eV per atom below their measured enthalpies.", "The cohesive energy is relative to free atoms, and not to free molecules.", "An organic compound can lie far above the hull and still keep, since its bonds change only over high barriers.", "The groups are judged by their atoms' distances, and leave out bonds to metals.", "A label such as C1 counts that element's sites, in the structure's order.", "The formation energy is relative to hcp Cd, graphite, N₂ molecules, H₂ molecules and Cl₂ molecules.", "Our list of phases has no other structure of this formula, so none was compared.", "In a crystal of molecules, the gap in r²SCAN+rVV10 was typically 35 to 45% narrower than by G₀W₀ in our tests."], "structure": {"cell": {"a": 7.77, "b": 8.561, "c": 10.309, "alpha": 68.16, "beta": 68.64, "gamma": 63.93}, "sites": [["Cd", "1a", 0, 0, 0], ["C", "2i", 0.0563, 0.5325, 0.7725], ["C", "2i", 0.1374, 0.1226, 0.6559], ["C", "2i", 0.1309, 0.3662, 0.1592], ["C", "2i", 0.1392, 0.2413, 0.0973], ["C", "2i", 0.1991, 0.6796, 0.84], ["C", "2i", 0.2216, 0.5552, 0.7736], ["C", "2i", 0.2308, 0.1936, 0.5175], ["C", "2i", 0.3758, 0.1057, 0.7488], ["C", "2i", 0.402, 0.223, 0.4951], ["C", "2i", 0.4807, 0.1767, 0.6123], ["N", "2i", 0.0205, 0.78, 0.9025], ["N", "2i", 0.2086, 0.0817, 0.7694], ["N", "2i", 0.3006, 0.382, 0.1558], ["N", "2i", 0.3446, 0.8073, 0.4034], ["H", "2i", 0.0038, 0.0965, 0.6782], ["H", "2i", 0.0698, 0.4354, 0.7221], ["H", "2i", 0.1719, 0.2235, 0.4272], ["H", "2i", 0.2811, 0.1571, 0.0458], ["H", "2i", 0.324, 0.701, 0.8444], ["H", "2i", 0.2884, 0.7344, 0.4987], ["H", "2i", 0.2869, 0.5042, 0.1593], ["H", "2i", 0.3686, 0.4741, 0.7258], ["H", "2i", 0.3199, 0.8022, 0.315], ["H", "2i", 0.4308, 0.0669, 0.8432], ["H", "2i", 0.4203, 0.3319, 0.0795], ["H", "2i", 0.4771, 0.2768, 0.3871], ["Cl", "2i", 0.3213, 0.7861, 0.0971]], "relaxed_in": "r²SCAN+rVV10", "before_relaxation": {"source": "a measured one from the Crystallography Open Database", "space_group": "P-1", "cell": {"a": 7.779, "b": 8.758, "c": 10.248, "alpha": 71.16, "beta": 69.67, "gamma": 67.95}, "sites": [["Cd", "1a", 0, 0, 0], ["C", "2i", 0.0369, 0.5298, 0.7842], ["C", "2i", 0.1313, 0.1217, 0.6554], ["C", "2i", 0.1434, 0.3695, 0.1553], ["C", "2i", 0.1488, 0.2403, 0.1021], ["C", "2i", 0.18, 0.6903, 0.8407], ["C", "2i", 0.1984, 0.56, 0.7828], ["C", "2i", 0.2252, 0.1876, 0.5199], ["C", "2i", 0.3607, 0.1208, 0.7468], ["C", "2i", 0.391, 0.2235, 0.4983], ["C", "2i", 0.4643, 0.1912, 0.6129], ["N", "2i", 0.0101, 0.7881, 0.898], ["N", "2i", 0.1984, 0.0889, 0.769], ["N", "2i", 0.3125, 0.3919, 0.1509], ["N", "2i", 0.3706, 0.7768, 0.4018], ["H", "2i", 0.0179, 0.0992, 0.6688], ["H", "2i", 0.0474, 0.4433, 0.7453], ["H", "2i", 0.1762, 0.2078, 0.4431], ["H", "2i", 0.2679, 0.1697, 0.0645], ["H", "2i", 0.2904, 0.7096, 0.8393], ["H", "2i", 0.3078, 0.7348, 0.4847], ["H", "2i", 0.3088, 0.472, 0.184], ["H", "2i", 0.3195, 0.4937, 0.7433], ["H", "2i", 0.3292, 0.7985, 0.3281], ["H", "2i", 0.4094, 0.0949, 0.825], ["H", "2i", 0.4212, 0.3257, 0.1152], ["H", "2i", 0.4541, 0.2695, 0.407], ["Cl", "2i", 0.3112, 0.8068, 0.0852]]}}, "values": {"formation_energy_eV_per_atom": -0.141, "energy_above_hull_meV_per_atom": 166, "cohesive_energy_eV_per_atom": 4.73, "band_gap_eV": 2.94, "gap_is_direct": false, "least_direct_gap_eV": 2.95, "density_g_per_cm3": 1.67, "volume_Å3_per_atom": 10.09, "magnetic_order": "none", "covalent_groups_of_non_metals_per_formula_unit": {"C5H6N2": 4}, "dimensions_of_bonding": 0, "is_polar": false, "nearest_neighbours_Å": {"N–H": 1.01, "C–H": 1.08, "C–N": 1.33, "H–Cl": 2.3, "Cd–N": 2.37}, "neighbours": {"Cd": "4 N (2 at 2.37 and 2 at 2.39 Å) and 2 Cl at 2.65 Å [CdN₄Cl₂ octahedron, angles 83 to 97°]", "C1, C6, C7 and C9": "1 H at 1.08 Å and 2 C at 1.38 to 1.40 Å (C–C–C 119 to 120°)", "C2, C4, C5 and C8": "1 H at 1.08 to 1.09 Å, 1 N at 1.33 to 1.34 Å and 1 C at 1.39 to 1.41 Å (N–C–C 122 to 123°)", "C3 and C10": "1 N at 1.37 Å and 2 C at 1.40 to 1.41 Å", "N1 and N2": "2 C at 1.33 to 1.34 Å (119° apart) and 1 Cd at 2.37 to 2.39 Å", "N3 and N4": "2 H at 1.01 to 1.02 Å (113 to 116° apart) and 1 C at 1.37 Å", "H1, H2, H3, H4, H5, H8, H10 and H12": "1 C at 1.08 to 1.09 Å", "H6": "1 N at 1.01 Å", "H7, H9 and H11": "1 N at 1.02 Å, facing 1 Cl at 2.30 to 2.37 Å (N–H···Cl 162 to 176°)", "Cl": "3 H (2 at 2.30 and 1 at 2.37 Å) (bonded to other atoms) and 1 Cd at 2.65 Å"}, "lowest_mixture_of_other_formulas": [{"formula": "NH3", "space_group": "P2_13", "share_of_atoms": 0.436, "formation_energy_eV_per_atom": -0.365, "structure_is_from": "the Materials Project"}, {"formula": "C", "share_of_atoms": 0.364}, {"formula": "Cd(NH3)2Cl2", "space_group": "C2/m", "share_of_atoms": 0.2, "formation_energy_eV_per_atom": -0.738, "structure_is_from": "the Materials Project"}], "energy_above_that_mixture_meV_per_atom": 166}, "measured": ["Measured at an unlisted temperature: a = 7.779 Å, b = 8.758 Å, c = 10.248 Å, α = 71.16°, β = 69.67° and γ = 67.95° (He et al., Acta Crystallographica E, 2004; COD 2204578). The relaxed volume is 6.2% smaller. In the measured cell, the relaxed fractional coordinates put every atom but H within 0.27 Å of its measured place, and every H within 0.37 Å. A measured place of H is often rough, above all where it was found with X-rays, which hardly see H and put it too near the atom that it is bonded to."], "notes_on_the_results": {"notes": ["DFT reaches this structure both by itself and after a learned potential has taken the relaxation's first steps. No distortion of lower symmetry was looked for, except any that an order of spins or orbitals brings, so the crystal may be unstable against one.", "Its volume ends 6% smaller than in the measured structure from which it began. The calculation leaves out thermal and zero-point expansion.", "The strongest bonds, judged by their lengths, form separate CdC₂₀N₈H₂₄Cl₂ groups, and the shortest contact between those is H–H at 2.26 Å. Between atoms other than H it is N–Cl at 3.30 Å.", "No moments survive from a start with parallel spins.", "The band gap is indirect, from the zone-boundary point k = (0.5, 0.5, 0) to a point near k = (0.39, 0.4, 0.25). At their nearest, the two edges' k-points lie 0.24 Å⁻¹ apart. The least direct gap lies at the zone-boundary point k = (0.5, 0.5, 0). Here k is in the reciprocal axes of the conventional cell."]}, "run_times": {"relaxation_and_ground_state": ["The learned potential PET-MAD, first guess at the structure, which DFT may not use (55 atoms): 48 s on 4 vCPUs (AMD EPYC).", "r²SCAN+rVV10 single point, 2 runs (55 atoms, 18 k-points, spin-polarised): 13 to 14 s each on 16 vCPUs (AMD EPYC).", "r²SCAN+rVV10 relaxation, 5 runs (55 atoms): from 9 s (3×3×3 k-mesh, 2 steps) to 33 s (18 k-points, 12 steps) on 16 vCPUs (AMD EPYC), summing to 1.7 min.", "r²SCAN+rVV10 single point with band energies, 3 runs (55 atoms, 3×3×3 k-mesh): from 12 s (bands at 30 k-points) to 24 s (bands at 94 k-points) on 16 vCPUs (AMD EPYC), summing to 55 s.", "Together these used 52 vCPU-minutes."]}}